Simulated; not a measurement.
{"formula": "RaPb2As2", "space_group": "R-3m", "property": "refractive index and optical absorption", "method": {"name": "r²SCAN+rVV10 by independent particles, moved to HSE06's gap, without excitons, local fields, phonons or spin–orbit coupling", "program": "dft"}, "notes": ["The remaining notes are on the crystal's structure and ground state.", "Nearly all the compounds of Ra from which the hull is built are copies of like elements' compounds, so a missing competing phase is likelier than usual.", "The ground state's two gaps alone don't show whether spin–orbit coupling has inverted the bands.", "Without spin–orbit coupling, the gap in r²SCAN+rVV10 of a compound of Pb, Bi or Po can be far wider than the real one, as it is in PbTe and Bi₂Te₃."], "caution": "Some of these results are doubtful; see the notes after them.", "values": {"refractive_index_at_589_nm": null, "onset_of_direct_absorption_at_1_per_μm_eV": null}, "structure": {"cell": {"a": 4.408, "c": 29.117}, "sites": [["Ra", "3a", 0, 0, 0], ["Pb", "6c", 0, 0, 0.2111], ["As", "6c", 0, 0, 0.4083]], "relaxed_in": "r²SCAN+rVV10", "starting_structure": "a guess, made by putting other elements into another crystal's structure, with its cell estimated from like compounds, by learned potentials and a fit to DFT's volumes"}, "ground_state": {"method": "r²SCAN+rVV10", "program": "dft", "energy_above_hull_meV_per_atom": 0, "magnetic_order": "none"}, "notes_on_the_results": {"notes": ["The unshifted direct gap is under 0.15 eV. The dipoles grow as one over that gap, and a shift doesn't shrink them, so the absorption near the edge can be far too high. So none of the figures in these notes is given as a value.", "Optical spectrum by independent particles, in the DFT code with r²SCAN+rVV10, without excitons, local fields, phonons or spin–orbit coupling. Every transition is moved up by 0.12 eV, which makes the least direct gap 0.19 eV, as in HSE06. That is also its band gap.", "The transition across r²SCAN+rVV10's least direct gap, at Γ, is weak: its Kane energy 2|p|²/m is 0.16 eV, as a mean over polarisations (0.00 across c and 0.49 along c). The first one at that point whose mean Kane energy is 1 eV or more lies 1.07 eV higher.", "Averaged over polarisations, absorption reaches 1 per μm (10⁴ cm⁻¹) at 0.62 eV, which is 0.43 eV above the band gap of 0.19 eV, and 10 per μm at 1.38 eV. At 589 nm (2.10 eV) it is 25 per μm. Direct absorption that is under 1 per μm, but can still matter in a thick piece, begins at the least direct gap of 0.19 eV.", "Some polarisation reaches 1 per μm at 0.55 eV, and at 0.87 eV all of them do, a spread of 0.32 eV. By axis, it is first reached at 0.55 eV across c and 0.87 eV along c.", "Up to 7 eV, the mean ε₂, smoothed by 0.1 eV, has a peak of 25 at 3.1 eV.", "With the ions held, the mean permittivity is 16.73 in the static limit, for a long-wave index of 4.09 and a birefringence of 0.357. At 589 nm the mean refractive index is 4.72 (5.10 across c and 3.86 along c), with a birefringence of 1.246. That photon's energy lies above the direct gap, so the index there is the real part of a complex one, and can change fast with the wavelength. The mean index rises by 0.2490 from 656 to 486 nm, for an Abbe number of 15.0, which doesn't count, since the crystal absorbs at or near those wavelengths.", "Sunlight (AM1.5G) offers 69.0 mA/cm² above the band gap of 0.19 eV, of which a film 500 nm thick on a mirror, with no reflection at its front, absorbs 61.1. With only the radiative loss of a perfect absorber with that gap, the film's efficiency would be 1.0%.", "The shift exceeds the gap that it corrects, so the strength of the absorption near the edge is uncertain. Local fields would lower the index and the absorption most for light polarised perpendicular to its layers. With Pb, spin–orbit coupling could lower the edge by anything from almost nothing to about 1.2 eV, and no value from this spectrum is corrected for that. If p, d or f levels of Pb form a band edge, spin–orbit coupling mixes them, which can brighten a weak or forbidden transition, though not one that parity forbids, and can shrink the spread between polarisations."], "on_the_method": {"known_error": "Our tests don't cover a spectrum that fails its checks."}}, "run_times": {"this_property": ["HSE06 single point with band energies, 3 runs (5 atoms, 100 k-points): from 14 s (bands at 3 k-points) to 16 s (bands at 4 k-points) on 16 vCPUs (AMD EPYC), summing to 45 s.", "r²SCAN+rVV10 single point with independent-particle optics, 2 runs (5 atoms, 432 k-points): 21 s (1 k-point for the optics, 13 empty bands) and 4.9 min (34 empty bands, k·p interpolation between the k-points) on 4 vCPUs (AMD EPYC).", "Together these used 33 vCPU-minutes."]}}